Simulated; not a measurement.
{"formula": "TaW2Se2S4", "space_group": "P3m1", "property": "relaxed structure and formation energy", "method": {"name": "r²SCAN+rVV10", "program": "our DFT code", "known_error": "On layered crystals in our tests, it missed measured formation enthalpies by 0.08 eV per atom and volumes by 1.9% on average. Its competing phases and elements may have used any of our builds. Put on one zero, their energies agreed within 0.13 meV per atom in nine of ten, but about one magnetic run in fifty ended in another state."}, "notes": ["A learned potential took the relaxation's first steps, and DFT finished it. No distortion of lower symmetry was looked for, except any that an order of spins or orbitals brings, so the crystal may be unstable against one.", "The values with spin–orbit coupling rest on a further run, with no atom moved and the spins started along c. All the others leave it out. In our tests on six compounds, our DFT code and VASP differed by 0.01 eV per atom on average in the coupling's effect on the formation energy.", "The hull is built from a list of measured and predicted phases of these elements, in the same method. Most of those were relaxed by a learned potential and then loosely by DFT, which in a few left the potential's cell as it was.", "In our tests the cohesive energies of 22 transition metals missed by 0.4 eV per atom on average, and a compound carries its elements' errors in proportion.", "The states at the Fermi level are averaged over about 0.1 eV.", "A label such as W1 counts that element's sites, in the structure's order.", "The formation energy is relative to bcc Ta, bcc W, trigonal Se and orthorhombic S₈.", "Our list of phases has no other structure of this formula, so none was compared.", "The magnetic orders were compared without spin–orbit coupling, which is strong on Ta, and can change which is lowest.", "r²SCAN+rVV10 can give a metal moments that are too large, or that the real one lacks, and can choose the wrong order."], "caution": "Some of these results are doubtful; see the notes after them.", "structure": {"cell": {"a": 3.258, "c": 19.56}, "sites": [["Ta", "1a", 0, 0, 0], ["W", "1a", 0, 0, 0.3564], ["W", "1b", "1/3", "2/3", 0.6723], ["Se", "1b", "1/3", "2/3", 0.0887], ["Se", "1b", "1/3", "2/3", 0.9114], ["S", "1a", 0, 0, 0.5939], ["S", "1a", 0, 0, 0.7507], ["S", "1b", "1/3", "2/3", 0.2781], ["S", "1b", "1/3", "2/3", 0.4349]], "relaxed_in": "r²SCAN+rVV10", "before_relaxation": {"source": "a calculated one from the Alexandria database", "space_group": "P3m1", "cell": {"a": 3.279, "c": 21.368}, "sites": [["Ta", "1a", 0, 0, 0], ["W", "1a", 0, 0, 0.3519], ["W", "1b", "1/3", "2/3", 0.6736], ["Se", "1b", "1/3", "2/3", 0.0819], ["Se", "1b", "1/3", "2/3", 0.9182], ["S", "1a", 0, 0, 0.6015], ["S", "1a", 0, 0, 0.7458], ["S", "1b", "1/3", "2/3", 0.2798], ["S", "1b", "1/3", "2/3", 0.4241]]}}, "values": {"formation_energy_eV_per_atom": -0.862, "energy_above_hull_meV_per_atom": 62, "cohesive_energy_eV_per_atom": 5.62, "band_gap_eV": 0.0, "states_at_fermi_level_per_eV_per_atom": 0.13, "unenhanced_sommerfeld_coefficient_mJ_per_K2_per_mol_of_atoms": 0.32, "density_g_per_cm3": 7.71, "volume_Å3_per_atom": 19.98, "magnetic_order": "ferromagnetic", "kind_of_order_is_decided_in_this_method": false, "net_moment_μB_per_formula_unit": 0.81, "formation_energy_with_spin_orbit_eV_per_atom": -0.845, "band_gap_with_spin_orbit_eV": 0.0, "states_at_fermi_level_with_spin_orbit_per_eV_per_atom": 0.15, "dimensions_of_bonding": 2, "is_polar": true, "nearest_neighbours_Å": {"W–S": 2.43, "Ta–Se": 2.56}, "neighbours": {"Ta": "6 Se at 2.56 Å and 6 Ta at 3.26 Å [TaSe₆ trigonal prism]", "W1 and W2": "6 S at 2.43 Å and 6 W at 3.26 Å [WS₆ trigonal prism]", "Se1 and Se2": "3 Ta at 2.56 Å", "S1, S2, S3 and S4": "3 W at 2.43 Å"}, "lowest_mixture_of_other_formulas": [{"formula": "WS2", "space_group": "P6_3/mmc", "share_of_atoms": 0.667, "formation_energy_eV_per_atom": -0.916, "structure_is_from": "the Materials Project"}, {"formula": "TaSe2", "space_group": "P6_3/mmc", "share_of_atoms": 0.333, "formation_energy_eV_per_atom": -0.938, "structure_is_from": "the Materials Project"}], "energy_above_that_mixture_meV_per_atom": 62}, "notes_on_the_results": {"notes": ["Through its 6 Se, Ta shares edges with 6 Ta. Through its 6 S, each W shares edges with 6 W.", "The strongest bonds, judged by their lengths, form layers, and the shortest contact between those is S–S at 3.63 Å.", "The magnetic order is undecided, since the lowest states are too close to rank with confidence.", "It has no gap, as the valence and conduction bands overlap, by at least 0.48 eV.", "With spin–orbit coupling it has no gap, as the valence and conduction bands, of both spins together, overlap by at least 0.61 eV. Without it there is none, as they overlap by at least 0.48 eV. The two overlaps come from different k-points, so a change in them needn't all be the coupling's."]}, "run_times": {"relaxation_and_ground_state": ["The learned potential PET-MAD, first guess at the structure, which DFT may not use (9 atoms): 14 s on 4 vCPUs (AMD EPYC).", "Our DFT code, r²SCAN+rVV10 single point, 2 runs (9 atoms): 13 s (288 k-points, light settings) and 17 s (98 k-points, spin-polarised) on 4 vCPUs (AMD EPYC).", "Our DFT code, r²SCAN+rVV10 single point, 9 runs (spin-polarised, light settings): from 8 s (9 atoms, 288 k-points) to 56 s (36 atoms, 144 k-points) on 16 vCPUs (AMD EPYC), summing to 3.5 min.", "Our DFT code, r²SCAN+rVV10 relaxation, 3 runs (spin-polarised): from 23 s (9 atoms, 450 k-points, 4 steps) to 27 s (18 atoms, 225 k-points, 4 steps) on 16 vCPUs (AMD EPYC), summing to 76 s.", "Our DFT code, r²SCAN+rVV10 single point (36 atoms, 72 k-points, spin-polarised, light settings): 2.2 min on 16 vCPUs (AMD EPYC).", "Our DFT code, r²SCAN+rVV10 single point with band energies, 4 runs (9 atoms, 450 k-points, spin-polarised): from 14 s (bands at 10 k-points) to 69 s (bands at 502 k-points) on 16 vCPUs (AMD EPYC), summing to 2.1 min.", "Our DFT code, r²SCAN+rVV10 single point with density of states (9 atoms, 144 k-points, 1,152-point k-mesh for the density of states, spin-polarised): 16 s on 16 vCPUs (AMD EPYC).", "Our DFT code, r²SCAN+rVV10+SOC single point with density of states (9 atoms, 144 k-points, 1,152-point k-mesh for the density of states): 57 s on 16 vCPUs (AMD EPYC).", "Our DFT code, r²SCAN+rVV10+SOC single point with band energies (9 atoms, 144 k-points, bands at 17 k-points): 30 s on 16 vCPUs (AMD EPYC).", "Together these used 2.9 vCPU-hours."]}}